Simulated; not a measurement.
{"material": "amorphous SiO₂/largely crystalline HfO₂ with an oxide layer of Mo", "family": "dipole layers between amorphous silica and largely crystalline hafnia", "design": {"dopant": "Mo", "codopant": null, "share": 50}, "added_cations_1e14_per_cm2": {"Mo": 7.26}, "method": "Learned potentials made this structure. NEP89 quenched the two films, and PET-MAD relaxed them, and then, with every mass set to 25 u, melted the middle of the stack at 5000 K, held it at 3200 K for 4.5 ps, cooled it to 1400 K in 9 ps and then to 100 K, and relaxed it. r²SCAN at 500 eV (PAW, Γ point, dipole correction) then relaxed it for up to 12 steps, towards 0.12 eV/Å. Atoms tagged 0 stayed where the potentials put them, and those tagged 2 moved as one body. The undoped stacks' and crystalline oxides' values were calculated beforehand in the DFT code, with the same PAW files. A threshold shift is the vacuum step of a blank, which is the same stack with a layer of HfO₂, less this stack's.", "check_against_measurements": "This method missed its check: for six elements, differences between mean shifts were 0.32 V off, where 0.25 was allowed and predicting no change gives 0.44. That supports a large change's direction, and not its size. The other quantities are unchecked. No measured shift was compared for Mo.", "limits": "There is no silicon channel, gate metal or fixed charge, and the layer was put at the interface by hand. The potentials have no explicit long-range electrostatics. PET-MAD's energies favour large dipoles more than r²SCAN's do, so it probably exaggerates differences between layers. The slab's free faces can set its gap. The melt's height is fixed by an assumed volume for each oxide, which the added thickness mostly repeats.", "note": "This is one small glass. Its step scatters from glass to glass by 0.6 to 1.2 V, depending on the layer, so only the mean of many is a prediction. A state's shares are as the DFT code divides it among the atoms, and another division would give other shares.", "zero_of_the_shifts": "The blank only adds HfO₂ to HfO₂, which should shift nothing, yet its vacuum step lies 0.26 ± 0.05 V from that of the stack with no layer, for an unknown cause. So the zero of these shifts is unsure by about that much, and those from the blank were mostly more negative than the measured ones. This layer's mean shift is negative from the blank and positive from the stack with no layer, so the calculation doesn't show which way it moves a threshold.", "threshold_shift_of_all_cells_V": {"mean": -0.252, "standard_error": 0.083, "cells": 124, "mean_from_the_stack_with_no_layer": 0.008}, "r2SCAN": {"vacuum_step_hafnia_less_silica_eV": -0.606, "slab_gap_eV": 1.586, "highest_filled_state_shares": {"O": 0.95, "Si": 0.0, "Hf": 0.05, "Mo": 0.0}, "lowest_empty_state_shares": {"O": 0.39, "Si": 0.01, "Hf": 0.01, "Mo": 0.59}, "threshold_shift_V": -1.218, "largest_force_left_eV_per_angstrom": 0.656, "dopants": {"Mo": {"effective_coordination_number": 4.05, "oxygen_bond_angstrom": 1.794, "share_of_its_oxygens_on_Si": 0.15, "share_of_its_oxygens_on_Hf": 0.52}}, "Si_O_Si_bridges": 45, "oxygens_on_one_Si": 6, "O_O_bonds": 0}, "structure_from_the_learned_potentials": {"cell_angstrom": [10.5, 10.5, 31.0], "elements": "O Si O O O O O O Si Si O O O Si O O O Si O O Si O O O Si Si O Si Si Si Si O O O O O O Si Si O Si O Si O O O O O Si Si O O O Si O O O Si O O Si O Si O O Si Si O O O O O Hf O O O Hf O O O O O O O O O Hf O Hf O O O O O O O Hf O O O O O Hf O Hf O O O Hf O Hf Hf Hf O O O Hf O Hf Hf O O O Hf Hf O Hf O Hf O O Hf O O O Hf O Hf Hf Hf O Hf O O O O Mo O O O O O O O O O Mo O Mo O O Mo Mo Mo O O O O O O Mo O O O Mo O", "tags": "11000011000111110101000110110001100010001001010111000100100101010110100021211122221122221212212211122111121222221212111121122122212211111212211111111111111111111111111111111111", "positions_angstrom": [[8.12, 0.957, 12.607], [0.736, 1.192, 9.464], [7.84, 9.416, 5.841], [8.157, 5.403, 7.63], [1.144, 0.239, 6.088], [3.814, 4.537, 5.828], [8.162, 8.858, 12.454], [6.748, 0.884, 9.873], [5.002, 1.686, 6.363], [2.759, 5.348, 6.791], [5.724, 2.92, 5.617], [8.37, 4.202, 12.275], [4.419, 0.056, 10.224], [4.457, 0.337, 11.849], [6.043, 8.628, 10.313], [5.469, 7.097, 12.461], [7.448, 3.324, 9.139], [9.587, 5.081, 11.584], [1.737, 1.59, 8.21], [3.082, 10.278, 12.476], [8.158, 5.497, 6.002], [0.932, 2.723, 5.89], [3.029, 6.828, 6.209], [9.36, 4.968, 9.977], [8.834, 7.789, 11.454], [9.995, 9.21, 8.893], [9.706, 8.568, 10.341], [1.387, 3.234, 11.478], [6.322, 9.556, 6.407], [4.019, 7.942, 6.825], [8.679, 4.283, 8.68], [5.32, 5.935, 10.169], [9.74, 6.617, 12.109], [1.177, 5.092, 6.69], [6.14, 9.698, 8.025], [0.122, 8.522, 5.845], [1.596, 2.051, 12.561], [4.744, 5.787, 8.687], [5.435, 4.437, 6.072], [9.903, 0.354, 8.943], [6.071, 7.156, 10.952], [5.652, 0.36, 5.746], [0.051, 3.935, 6.467], [7.64, 6.838, 10.88], [9.838, 3.474, 7.862], [5.198, 3.172, 10.172], [8.956, 8.503, 7.881], [1.26, 0.236, 10.713], [1.611, 0.446, 12.307], [6.216, 2.313, 9.257], [4.578, 7.365, 8.261], [5.369, 8.294, 5.993], [9.338, 4.465, 5.514], [7.293, 10.089, 13.055], [8.583, 6.984, 5.602], [2.973, 9.179, 6.734], [0.545, 2.618, 10.221], [1.333, 9.26, 6.691], [5.412, 1.902, 7.908], [2.876, 3.772, 11.138], [9.041, 8.372, 6.259], [5.776, 10.156, 12.472], [1.845, 1.586, 6.59], [2.726, 9.465, 15.006], [5.596, 4.886, 7.634], [4.382, 3.348, 11.544], [5.837, 10.039, 9.566], [3.397, 1.702, 6.18], [0.655, 10.385, 13.496], [3.217, 5.222, 8.373], [0.969, 8.95, 8.248], [6.674, 5.241, 5.373], [6.528, 7.605, 25.201], [1.83, 0.136, 21.115], [10.484, 5.867, 25.574], [6.404, 3.955, 18.933], [1.711, 9.278, 18.742], [9.476, 2.273, 22.041], [2.426, 9.363, 25.621], [5.231, 9.354, 25.57], [2.745, 4.108, 23.797], [0.025, 4.118, 23.611], [6.68, 2.963, 21.543], [8.512, 0.73, 20.181], [2.427, 5.857, 25.615], [8.001, 0.608, 23.81], [6.527, 0.606, 25.197], [7.673, 9.359, 25.627], [7.784, 5.663, 19.404], [0.032, 0.61, 23.614], [9.384, 5.826, 21.991], [10.477, 2.37, 25.565], [2.75, 0.608, 23.806], [8.983, 7.342, 19.975], [5.282, 7.6, 23.612], [8.003, 7.613, 23.816], [3.769, 0.53, 21.066], [1.469, 7.683, 20.093], [8.722, 3.943, 20.018], [5.274, 4.104, 23.604], [2.421, 2.362, 25.616], [3.902, 2.397, 21.948], [8.359, 9.258, 19.638], [9.551, 9.289, 21.876], [10.178, 4.028, 21.435], [0.033, 7.624, 23.621], [6.66, 8.779, 20.544], [7.997, 4.114, 23.804], [3.865, 5.857, 24.087], [7.668, 2.359, 25.616], [9.115, 5.863, 24.1], [1.277, 4.111, 25.194], [7.474, 0.062, 16.49], [5.28, 0.601, 23.609], [4.187, 9.298, 21.935], [5.23, 5.85, 25.566], [5.366, 7.63, 21.429], [0.492, 3.354, 17.64], [10.435, 7.473, 21.46], [4.735, 1.318, 18.019], [5.226, 2.358, 25.563], [2.95, 2.397, 18.393], [9.4, 5.669, 17.975], [1.283, 7.613, 25.204], [1.278, 0.612, 25.199], [2.135, 5.312, 18.114], [3.866, 9.358, 24.093], [7.673, 5.856, 25.625], [9.11, 2.363, 24.091], [6.408, 5.875, 20.907], [10.483, 9.371, 25.585], [3.861, 2.358, 24.086], [3.928, 7.233, 19.971], [3.402, 4.416, 20.141], [5.166, 10.327, 16.57], [7.321, 2.302, 19.845], [6.857, 1.39, 17.861], [6.523, 4.107, 25.192], [10.415, 0.606, 21.27], [9.119, 9.363, 24.105], [2.751, 7.61, 23.809], [5.093, 4.043, 21.478], [1.646, 6.226, 22.032], [7.739, 3.815, 16.559], [6.597, 6.071, 17.752], [4.501, 1.906, 12.252], [4.817, 5.902, 13.794], [0.922, 4.981, 20.117], [4.979, 3.08, 16.932], [0.531, 5.724, 15.682], [9.618, 2.714, 14.347], [10.458, 9.861, 19.468], [6.891, 2.694, 14.374], [9.396, 0.45, 15.848], [7.883, 9.181, 17.74], [3.442, 10.423, 19.038], [0.39, 10.054, 15.374], [10.348, 8.485, 15.296], [2.65, 6.073, 20.558], [1.292, 10.294, 16.933], [5.616, 5.175, 15.233], [4.065, 8.911, 15.935], [6.242, 4.413, 16.999], [1.641, 3.486, 18.876], [4.092, 5.879, 22.011], [3.164, 5.918, 13.984], [0.493, 4.431, 12.034], [0.816, 2.529, 20.284], [4.914, 7.671, 14.998], [5.349, 1.4, 19.9], [0.525, 6.02, 17.338], [4.975, 4.456, 12.599], [0.79, 7.75, 17.6], [3.36, 8.269, 17.375], [8.256, 2.666, 13.368], [7.147, 9.955, 14.632]]}, "structure_after_r2SCAN": {"cell_angstrom": [10.5, 10.5, 31.0], "elements": "O Si O O O O O O Si Si O O O Si O O O Si O O Si O O O Si Si O Si Si Si Si O O O O O O Si Si O Si O Si O O O O O Si Si O O O Si O O O Si O O Si O Si O O Si Si O O O O O Hf O O O Hf O O O O O O O O O Hf O Hf O O O O O O O Hf O O O O O Hf O Hf O O O Hf O Hf Hf Hf O O O Hf O Hf Hf O O O Hf Hf O Hf O Hf O O Hf O O O Hf O Hf Hf Hf O Hf O O O O Mo O O O O O O O O O Mo O Mo O O Mo Mo Mo O O O O O O Mo O O O Mo O", "tags": "11000011000111110101000110110001100010001001010111000100100101010110100021211122221122221212212211122111121222221212111121122122212211111212211111111111111111111111111111111111", "positions_angstrom": [[8.127, 0.944, 12.549], [0.744, 1.174, 9.463], [7.84, 9.416, 5.841], [8.157, 5.403, 7.63], [1.144, 0.239, 6.088], [3.814, 4.537, 5.828], [8.167, 8.836, 12.373], [6.755, 0.861, 9.863], [5.002, 1.686, 6.363], [2.759, 5.348, 6.791], [5.724, 2.92, 5.617], [8.397, 4.157, 12.262], [4.411, 0.049, 10.197], [4.458, 0.301, 11.826], [6.0, 8.599, 10.312], [5.573, 6.999, 12.47], [7.448, 3.324, 9.139], [9.607, 5.038, 11.588], [1.737, 1.59, 8.21], [3.098, 10.22, 12.451], [8.158, 5.497, 6.002], [0.932, 2.723, 5.89], [3.029, 6.828, 6.209], [9.385, 4.943, 9.976], [8.85, 7.747, 11.409], [9.995, 9.21, 8.893], [9.761, 8.528, 10.327], [1.377, 3.168, 11.502], [6.322, 9.556, 6.407], [4.019, 7.942, 6.825], [8.679, 4.283, 8.68], [5.312, 5.915, 10.166], [9.721, 6.577, 12.106], [1.177, 5.092, 6.69], [6.14, 9.698, 8.025], [0.122, 8.522, 5.845], [1.548, 1.967, 12.575], [4.744, 5.787, 8.687], [5.435, 4.437, 6.072], [9.903, 0.354, 8.943], [6.092, 7.122, 10.94], [5.652, 0.36, 5.746], [0.051, 3.935, 6.467], [7.663, 6.834, 10.771], [9.838, 3.474, 7.862], [5.201, 3.138, 10.167], [8.956, 8.503, 7.881], [1.294, 0.199, 10.677], [1.62, 0.364, 12.284], [6.227, 2.293, 9.252], [4.578, 7.365, 8.261], [5.369, 8.294, 5.993], [9.338, 4.465, 5.514], [7.314, 10.073, 12.978], [8.583, 6.984, 5.602], [2.973, 9.179, 6.734], [0.528, 2.582, 10.236], [1.333, 9.26, 6.691], [5.412, 1.902, 7.908], [2.866, 3.69, 11.146], [9.041, 8.372, 6.259], [5.79, 10.13, 12.422], [1.845, 1.586, 6.59], [2.697, 9.19, 14.896], [5.596, 4.886, 7.634], [4.382, 3.294, 11.536], [5.832, 10.018, 9.567], [3.397, 1.702, 6.18], [0.684, 10.206, 13.43], [3.217, 5.222, 8.373], [0.969, 8.95, 8.248], [6.674, 5.241, 5.373], [6.51, 7.057, 24.886], [1.85, -0.459, 20.738], [10.466, 5.318, 25.26], [6.362, 3.576, 19.044], [1.777, 8.788, 18.714], [9.588, 1.821, 21.727], [2.408, 8.814, 25.307], [5.213, 8.806, 25.256], [2.726, 3.559, 23.483], [0.007, 3.57, 23.296], [6.767, 2.395, 21.405], [8.519, 0.197, 19.993], [2.408, 5.309, 25.301], [7.982, 0.06, 23.495], [6.508, 0.058, 24.883], [7.654, 8.811, 25.313], [7.905, 5.164, 19.512], [0.013, 0.061, 23.3], [9.291, 5.253, 21.574], [10.458, 1.822, 25.25], [2.732, 0.059, 23.492], [9.059, 6.883, 19.704], [5.263, 7.051, 23.298], [7.985, 7.064, 23.502], [3.798, 0.049, 20.859], [1.562, 7.177, 20.075], [8.876, 3.405, 19.752], [5.256, 3.556, 23.29], [2.402, 1.814, 25.302], [3.841, 1.936, 21.659], [8.347, 8.747, 19.432], [9.544, 8.762, 21.598], [10.455, 3.562, 21.139], [0.015, 7.075, 23.307], [6.638, 8.215, 20.289], [7.979, 3.565, 23.49], [3.846, 5.308, 23.773], [7.649, 1.811, 25.301], [9.097, 5.314, 23.786], [1.258, 3.563, 24.88], [7.623, -0.176, 16.408], [5.262, 0.053, 23.295], [4.15, 8.752, 21.643], [5.211, 5.302, 25.252], [5.299, 7.097, 21.127], [0.072, 2.161, 17.496], [10.441, 6.928, 21.214], [4.715, 1.01, 17.885], [5.207, 1.809, 25.249], [2.75, 1.724, 17.906], [9.329, 5.164, 17.741], [1.264, 7.064, 24.89], [1.259, 0.063, 24.884], [1.699, 4.252, 17.113], [3.848, 8.81, 23.778], [7.654, 5.307, 25.311], [9.092, 1.814, 23.776], [6.434, 5.372, 20.908], [10.464, 8.822, 25.271], [3.843, 1.81, 23.772], [3.921, 6.625, 19.667], [3.45, 3.942, 19.623], [5.156, 10.075, 16.419], [7.466, 1.876, 19.682], [6.884, 1.084, 17.733], [6.504, 3.558, 24.878], [10.437, 0.097, 21.013], [9.101, 8.814, 23.79], [2.733, 7.062, 23.495], [5.189, 3.446, 21.074], [1.417, 5.252, 21.688], [7.576, 3.505, 16.563], [6.609, 5.72, 17.908], [4.485, 1.86, 12.25], [4.849, 5.814, 13.791], [0.992, 4.501, 19.453], [4.881, 2.894, 17.047], [0.039, 5.631, 15.298], [9.452, 2.639, 14.49], [10.445, 9.329, 19.224], [6.752, 2.702, 14.219], [9.542, 0.148, 15.774], [7.89, 8.817, 17.523], [3.575, 9.967, 18.869], [0.515, 9.714, 15.303], [10.393, 8.18, 15.184], [2.66, 5.424, 20.282], [1.341, 9.803, 16.902], [5.505, 5.003, 15.278], [4.079, 8.69, 15.819], [6.133, 4.213, 17.005], [1.392, 2.789, 18.324], [3.986, 5.256, 21.692], [3.189, 5.873, 13.886], [0.51, 4.39, 12.053], [0.942, 2.046, 20.022], [5.039, 7.523, 14.889], [5.313, 1.123, 19.748], [0.342, 5.566, 16.961], [4.998, 4.395, 12.568], [0.952, 7.154, 17.545], [3.44, 7.905, 17.211], [8.207, 2.635, 13.366], [7.176, 9.913, 14.548]]}, "run_times": ["melt and quench of 2 cells with the learned potential PET-MAD, 64 runs (176 atoms): 2,245 to 7,920 s each on 4 vCPUs (AMD EPYC, Intel Xeon).", "r²SCAN relaxation, 128 runs (176 atoms): 134 to 1,519 s each on 16 vCPUs (AMD EPYC, Intel Xeon).", "HSE06 single point, 4 runs (176 atoms): 613 to 1,022 s each on 16 vCPUs (AMD EPYC, Intel Xeon)."]}